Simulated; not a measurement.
{"formula": "W3MoFe8", "space_group": "P3m1", "property": "magnetic moments under pressure", "method": {"name": "r²SCAN, from cells of slightly less and more volume with the shape and atoms relaxed, at 0 K", "program": "dft", "known_error": "In our tests of r²SCAN on three strongly magnetic metals, the net moment's fall with pressure was within 12% of the measured one in two of them, but three times too small in YFe₂, and in 29 crystals whose d ln m/d ln V was 1 or more, another meta-GGA found no magnetic order in half, and typically differed by a factor of two in the rest."}, "notes": ["The values leave out spin–orbit coupling.", "The remaining notes are on the crystal's structure and ground state.", "r²SCAN puts the magnetic metals Cr, Fe and Co too low in energy beside many of their compounds, so one that has been made can seem unstable, most of all where that element is among its competing phases.", "r²SCAN can give a metal moments that are too large, or that the real one lacks, and can choose the wrong order."], "structure": {"cell": {"a": 4.789, "c": 7.811}, "sites": [["W", "1a", 0, 0, 0], ["W", "1a", 0, 0, 0.3791], ["W", "1b", "1/3", "2/3", 0.4989], ["Mo", "1b", "1/3", "2/3", 0.8789], ["Fe", "1c", "2/3", "1/3", 0.4392], ["Fe", "1c", "2/3", "1/3", 0.9392], ["Fe", "3d", 0.4969, 0.5031, 0.1894], ["Fe", "3d", 0.8365, 0.1635, 0.689]], "relaxed_in": "r²SCAN", "starting_structure": "a calculated one from the Alexandria database"}, "values": {"log_moment_slope_with_log_volume": 0.99, "hydrostatic_bulk_modulus_GPa": 219}, "ground_state": {"method": "r²SCAN", "program": "dft", "energy_above_hull_meV_per_atom": 136, "magnetic_order": "ferromagnetic"}, "notes_on_the_results": {"notes": ["With 2% less and more volume (steps of 0.02 in ln V), and the shape and atoms relaxed, in the same magnetic order, the pressure changes by +4.57 and −4.20 GPa, which is a bulk modulus of 219 GPa. Each 1% of volume changes a by 0.33% and c by 0.33%.", "The integral of the spin density's size, which is 1.97 μB per atom, changes by −2.03% when squeezed and by +1.93% when stretched, so d ln m/d ln V is 0.99. The net moment changes by −0.378 and +0.352 μB per formula unit."]}, "run_times": {"this_property": ["r²SCAN relaxation in a fixed cell, 5 runs (12 atoms, 756 k-points, spin-polarised): from 26 s (2 steps) to 43 s (3 steps) on 16 vCPUs (AMD EPYC), summing to 2.9 min."]}}